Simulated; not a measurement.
{"formula": "Ba3Pd2", "space_group": "R-3", "property": "orbital make-up of the electronic states", "method": {"name": "r²SCAN, with Löwdin's projections of the states", "program": "our DFT code", "known_error": "In our tests on 61 crystals, our DFT code and VASP agreed within 0.05 eV on a centre and 1 point on a share nine times in ten, but another choice of orbitals often changes a share by 10 to 60% of itself, and typically moves a centre by 0.1 eV, or by 0.3 for an early metal's d and 0.7 for a metal's p."}, "notes": ["Our DFT code projects the states on free atoms' orbitals, made orthogonal by Löwdin's method, and our own script averages over energy, so counts and shares are approximate.", "A shell's centre is the mean energy of the middle 80% of its filled states, over all its element's atoms, and its marks are the means around their 10% and 90% points. Its count includes its share of the bonds, so a formally empty shell has one too.", "Energies are from the Fermi level, and states are counted down to −12 eV, or −17 for Ba 5p. A shell may have gaps between its marks, so its centre is a mean and needn't be a level. Weight in a distant band can pull a mark far out, and the centre too.", "Densities of states are of both spins, and are converged to about 5%, except beside narrow peaks and in dips. Those at the Fermi level are averaged over about 0.1 eV, so beside a steep edge they take in its tail.", "The rest of the states lies in shells that aren't named, such as most elements' outer s, or in no orbital, as between the atoms. Most metals' empty p shells aren't projected on, so their neighbours' counts and shares take in part of that weight.", "The empty d shell of Ba is projected on for the shares, and not for the counts.", "The d shell of Ba is wide enough to take in part of the neighbours' states, so its weight at the Fermi level can be too high.", "These states are calculated without spin–orbit coupling, which would split Ba 5p."], "values": {"filled_shells": {"Ba 5p": {"electrons_per_atom": 6.0, "centre_eV": -14.19, "lower_mark_eV": -14.6, "upper_mark_eV": -13.9}, "Pd 4d": {"electrons_per_atom": 9.7, "centre_eV": -2.64, "lower_mark_eV": -3.1, "upper_mark_eV": -2.1}}, "states_at_the_fermi_level_per_eV_per_atom": 0.58, "mean_states_per_eV_per_atom_in_ranges_from_the_fermi_level": {"−1.5 to 0 eV": 0.5, "−0.3 to 0 eV": 0.51, "0 to 0.3 eV": 0.55, "0 to 1.5 eV": 0.99}, "shares_at_the_fermi_level_percent": {"Ba 5d": 67, "Pd 4d": 6, "the rest": 28}, "states_at_the_fermi_level_per_eV_per_atom_of_its_element": {"Ba 5d": 0.64, "Pd 4d": 0.082}}, "structure": {"cell": {"a": 9.983, "c": 18.636}, "sites": [["Ba", "3a", 0, 0, 0], ["Ba", "6c", 0, 0, 0.205], ["Ba", "18f", 0.0237, 0.2723, 0.5921], ["Pd", "18f", 0.0258, 0.5988, 0.5632]], "relaxed_in": "r²SCAN", "starting_structure": "a calculated one from the Open Quantum Materials Database"}, "ground_state": {"method": "r²SCAN", "program": "our DFT code", "energy_above_hull_meV_per_atom": 6, "magnetic_order": "none"}, "notes_on_the_results": {"notes": ["Within 1.5 eV of the Fermi level the density of states, per eV and atom and averaged over about 0.1 eV, is highest (1.41) at the upper end of that range. Within 1.5 eV of the Fermi level it is lowest (0.059) at −0.85 eV."]}, "run_times": {"this_property": ["Our DFT code, r²SCAN single point with density of states, 2 runs (15 atoms, 5×5×5 k-mesh, 9×9×9 k-mesh for the density of states): 54 to 55 s each on 16 vCPUs (AMD EPYC).", "Of these, the runs added for the analysis of the shells (methods run: r²SCAN) used 15 vCPU-minutes.", "Of these, the runs added for the analysis of the Fermi level (methods run: r²SCAN) used 14 vCPU-minutes.", "A calculation may also rest on runs that weren't added for it."]}}